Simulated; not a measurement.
{"formula": "FePt4", "space_group": "I4/m", "property": "plasma frequency and Fermi velocity", "method": {"name": "r²SCAN", "program": "The DFT code and BoltzTraP2 26.3.1", "known_error": "In our tests on 28 metals, its plasma frequencies missed the measured ones by 13% in the median and were mostly too high, most of all in the magnets Fe and FeSn, at 1.7 and 2.6 times the measured."}, "notes": ["BoltzTraP2 interpolated the bands from 3162 irreducible k-points. The sums over the Fermi surface are at 300 K, without spin–orbit coupling. The plasma frequency is Drude's, unscreened. All electrons are taken to have one mean free path λ, which isn't calculated. Correlations that make electrons heavier are left out.", "These are the figures of the magnetic order that is given, and can change much with that order.", "The remaining notes are on the crystal's structure and ground state.", "r²SCAN puts the magnetic metals Cr, Fe and Co too low in energy beside many of their compounds, so one that has been made can seem unstable, most of all where that element is among its competing phases.", "r²SCAN can give a metal moments that are too large, or that the real one lacks, and can choose the wrong order."], "values": {"plasma_frequency_eV": 4.56, "rms_fermi_velocity_1e5_m_per_s": 3.41, "resistivity_times_mean_free_path_1e-16_ohm_m2": 10.1, "lowest_plasma_frequency_eV": 4.45, "highest_plasma_frequency_eV": 4.62, "resistivity_times_mean_free_path_along_best_axis_1e-16_ohm_m2": 9.74, "resistivity_times_mean_free_path_along_worst_axis_1e-16_ohm_m2": 10.3, "spin_polarisation_of_current_percent": 14}, "structure": {"cell": {"a": 6.153, "c": 3.921}, "sites": [["Fe", "2a", 0, 0, 0], ["Pt", "8h", 0.2019, 0.3957, 0]], "relaxed_in": "r²SCAN", "starting_structure": "a calculated one from the Alexandria database"}, "ground_state": {"method": "r²SCAN", "program": "dft", "energy_above_hull_meV_per_atom": 65, "magnetic_order": "ferromagnetic"}, "notes_on_the_results": {"notes": ["The plasma frequency is 4.62 eV in the ab plane and 4.45 along c, with a root mean square of 4.56.", "The resistivity times λ is 10.3 × 10⁻¹⁶ Ω m² in the ab plane and 9.74 along c, with a harmonic mean of 10.1.", "The mean plasma frequency is 3.44 eV for the majority spin and 2.99 eV for the minority spin, which add in squares. In these sums the two spins have 0.17 and 0.84 states per eV and atom, with root-mean-square velocities of 6.22 and 2.46 × 10⁵ m/s. With one relaxation time, the current's spin polarisation is 14%, in favour of the majority spin."]}, "run_times": {"this_property": ["r²SCAN single point with band energies, 12 runs (5 atoms, 1,215 k-points, spin-polarised): from 11 s (bands at 168 k-points) to 18 s (bands at 320 k-points) on 16 vCPUs (AMD EPYC), summing to 3.1 min.", "BoltzTraP2, band interpolation and Boltzmann transport, 4 runs (5 atoms): from 21 s (13 bands, 168 irreducible k-points) to 86 s (14 bands, 3,162 irreducible k-points) on 4 vCPUs (AMD EPYC), summing to 2.7 min.", "Together these used 60 vCPU-minutes."]}}